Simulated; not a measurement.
{"formula": "MnNiIr2", "space_group": "I4/mmm", "property": "orbital make-up of the electronic states", "method": {"name": "r²SCAN, with Löwdin's projections of the states", "program": "our DFT code", "known_error": "In our tests on 61 crystals, our DFT code and VASP agreed within 0.05 eV on a centre and 1 point on a share nine times in ten, but another choice of orbitals often changes a share by 10 to 60% of itself, and typically moves a centre by 0.1 eV, or by 0.3 for an early metal's d and 0.7 for a metal's p."}, "notes": ["Our DFT code projects the states on free atoms' orbitals, made orthogonal by Löwdin's method, and our own script averages over energy, so counts and shares are approximate.", "A shell's centre is the mean energy of the middle 80% of its filled states, over all its element's atoms, and its marks are the means around their 10% and 90% points. Its count includes its share of the bonds, so a formally empty shell has one too.", "Energies are from the Fermi level, and states are counted down to −12 eV. A shell may have gaps between its marks, so its centre is a mean and needn't be a level. Weight in a distant band can pull a mark far out, and the centre too.", "Densities of states are of both spins, and are converged to about 5%, except beside narrow peaks and in dips. Those at the Fermi level are averaged over about 0.1 eV, so beside a steep edge they take in its tail.", "The rest of the states lies in shells that aren't named, such as most elements' outer s, or in no orbital, as between the atoms. Most metals' empty p shells aren't projected on, so their neighbours' counts and shares take in part of that weight.", "These states are calculated without spin–orbit coupling, which would split Ir 5d.", "The remaining notes are on the crystal's structure and ground state.", "r²SCAN can give a metal moments that are too large, or that the real one lacks, and can choose the wrong order."], "structure": {"cell": {"a": 3.795, "c": 7.251}, "sites": [["Mn", "2a", 0, 0, 0], ["Ni", "2b", 0, 0, 0.5], ["Ir", "4d", 0, 0.5, 0.25]], "relaxed_in": "r²SCAN", "starting_structure": "a calculated one from the Alexandria database"}, "values": {"filled_shells": {"Mn 3d": {"electrons_per_atom": 5.6, "centre_eV": -2.91, "lower_mark_eV": -5.3, "upper_mark_eV": -1.0}, "Ni 3d": {"electrons_per_atom": 8.7, "centre_eV": -2.18, "lower_mark_eV": -4.4, "upper_mark_eV": -0.7}, "Ir 5d": {"electrons_per_atom": 8.0, "centre_eV": -3.39, "lower_mark_eV": -5.8, "upper_mark_eV": -0.7}}, "states_at_the_fermi_level_per_eV_per_atom": 0.8, "mean_states_per_eV_per_atom_in_ranges_from_the_fermi_level": {"−1.5 to 0 eV": 1.34, "−0.3 to 0 eV": 0.94, "0 to 0.3 eV": 0.96, "0 to 1.5 eV": 0.65}, "shares_at_the_fermi_level_percent": {"Ir 5d": 48, "Ni 3d": 23, "Mn 3d": 13, "the rest": 16}, "states_at_the_fermi_level_per_eV_per_atom_of_its_element": {"Mn 3d": 0.42, "Ni 3d": 0.75, "Ir 5d": 0.77}}, "ground_state": {"method": "r²SCAN", "program": "our DFT code", "energy_above_hull_meV_per_atom": 51, "magnetic_order": "antiferromagnetic"}, "notes_on_the_results": {"notes": ["Within 1.5 eV of the Fermi level the density of states, per eV and atom and averaged over about 0.1 eV, is highest (2.20) at the lower end of that range. Within 1.5 eV of the Fermi level it is lowest (0.20) at +1.40 eV."]}, "run_times": {"this_property": ["Our DFT code, r²SCAN single point with density of states (8 atoms, 405 k-points, 2,601-point k-mesh for the density of states, spin-polarised): 28 s on 16 vCPUs (Intel Xeon)."]}}